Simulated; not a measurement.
{"formula": "La6S5", "space_group": "C2/m", "property": "orbital make-up of the electronic states", "method": {"name": "r²SCAN+rVV10, with Löwdin's projections of the states", "program": "our DFT code", "known_error": "In our tests on 61 crystals, our DFT code and VASP agreed within 0.05 eV on a centre and 1 point on a share nine times in ten, but another choice of orbitals often changes a share by 10 to 60% of itself, and typically moves a centre by 0.1 eV, or by 0.3 for an early metal's d and 0.7 for a metal's p."}, "notes": ["Our DFT code projects the states on free atoms' orbitals, made orthogonal by Löwdin's method, and our own script averages over energy, so counts and shares are approximate.", "A shell's centre is the mean energy of the middle 80% of its filled states, over all its element's atoms, and its marks are the means around their 10% and 90% points. Its count includes its share of the bonds, so a formally empty shell has one too.", "Energies are from the Fermi level, and states are counted down to −12 eV, or −17 for La 5d and S 3p. A shell may have gaps between its marks, so its centre is a mean and needn't be a level. Weight in a distant band can pull a mark far out, and the centre too.", "Densities of states are of both spins, and are converged to about 5%, except beside narrow peaks and in dips. Those at the Fermi level are averaged over about 0.1 eV, so beside a steep edge they take in its tail.", "The rest of the states lies in shells that aren't named, such as most elements' outer s, or in no orbital, as between the atoms. Most metals' empty p shells aren't projected on, so their neighbours' counts and shares take in part of that weight.", "The d shell of La is wide enough to take in part of the neighbours' states, so its weight in the filled states and at the Fermi level can be too high.", "The f shell of La is empty in the free atom, so its count is mixed in from other states, and its weight in the filled states and at the Fermi level depends much on the projection."], "structure": {"cell": {"a": 7.189, "b": 12.401, "c": 7.156, "beta": 109.48}, "sites": [["La", "4i", 0.2483, 0, 0.7561], ["La", "8j", 0.2473, 0.1691, 0.2466], ["S", "2a", 0, 0, 0], ["S", "4g", 0, 0.3329, 0], ["S", "4h", 0, 0.1659, 0.5]], "relaxed_in": "r²SCAN+rVV10", "starting_structure": "a calculated one from the Alexandria database"}, "values": {"filled_shells": {"La 5d": {"electrons_per_atom": 2.1, "centre_eV": null, "lower_mark_eV": null, "upper_mark_eV": -0.3}, "La 4f": {"electrons_per_atom": 0.2, "centre_eV": -2.49, "lower_mark_eV": -4.9, "upper_mark_eV": -0.1}, "S 3p": {"electrons_per_atom": 4.4, "centre_eV": -4.63, "lower_mark_eV": -5.4, "upper_mark_eV": -4.0}}, "states_at_the_fermi_level_per_eV_per_atom": 0.57, "mean_states_per_eV_per_atom_in_ranges_from_the_fermi_level": {"−1.5 to 0 eV": 0.47, "−0.3 to 0 eV": 0.47, "0 to 0.3 eV": 0.7, "0 to 1.5 eV": 0.98}, "shares_at_the_fermi_level_percent": {"La 5d": 74, "La 4f": 15, "S 3p": 5, "the rest": 6}, "states_at_the_fermi_level_per_eV_per_atom_of_its_element": {"La 5d": 0.78, "La 4f": 0.15, "S 3p": 0.058}}, "ground_state": {"method": "r²SCAN+rVV10", "program": "our DFT code", "energy_above_hull_meV_per_atom": 40, "magnetic_order": "none"}, "notes_on_the_results": {"notes": ["Part of La 5d lies far down, among the s bands, which pull its lower mark down to −8.5 eV, and can pull its centre too, which comes out at −2.84 eV, so neither is given as a value.", "Within 1.5 eV of the Fermi level the density of states, per eV and atom and averaged over about 0.1 eV, is highest (2.46) at the upper end of that range. Within 1.5 eV of the Fermi level it is lowest (0.14) at the lower end of that range."]}, "run_times": {"this_property": ["Our DFT code, r²SCAN+rVV10 single point with density of states (11 atoms, 6×6×6 k-mesh, 1,210-point k-mesh for the density of states): 62 s on 16 vCPUs (AMD EPYC)."]}}